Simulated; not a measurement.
{"formula": "Au2ZnAl6", "space_group": "Immm", "property": "orbital make-up of the electronic states", "method": {"name": "r²SCAN, with Löwdin's projections of the states", "program": "our DFT code", "known_error": "In our tests on 61 crystals, our DFT code and VASP agreed within 0.05 eV on a centre and 1 point on a share nine times in ten, but another choice of orbitals often changes a share by 10 to 60% of itself, and typically moves a centre by 0.1 eV, or by 0.3 for an early metal's d and 0.7 for a metal's p."}, "notes": ["Our DFT code projects the states on free atoms' orbitals, made orthogonal by Löwdin's method, and our own script averages over energy, so counts and shares are approximate.", "A shell's centre is the mean energy of the middle 80% of its filled states, over all its element's atoms, and its marks are the means around their 10% and 90% points. Its count includes its share of the bonds, so a formally empty shell has one too.", "In our tests against measurement (in arXiv:1505.05245 and arXiv:2007.11150), r²SCAN put the d states of Zn and Cd 1.6 to 3.2 eV too high.", "Energies are from the Fermi level, and states are counted down to −12 eV, or −17 for Zn 3d and Al 3p. A shell may have gaps between its marks, so its centre is a mean and needn't be a level. Weight in a distant band can pull a mark far out, and the centre too.", "Densities of states are of both spins, and are converged to about 5%, except beside narrow peaks and in dips. Those at the Fermi level are averaged over about 0.1 eV, so beside a steep edge they take in its tail.", "The rest of the states lies in shells that aren't named, such as most elements' outer s, or in no orbital, as between the atoms. Most metals' empty p shells aren't projected on, so their neighbours' counts and shares take in part of that weight.", "These states are calculated without spin–orbit coupling, which would split Au 5d."], "values": {"filled_shells": {"Au 5d": {"electrons_per_atom": 9.5, "centre_eV": -6.45, "lower_mark_eV": -7.4, "upper_mark_eV": -5.2}, "Zn 3d": {"electrons_per_atom": 9.9, "centre_eV": -8.16, "lower_mark_eV": -8.4, "upper_mark_eV": -7.9}, "Al 3p": {"electrons_per_atom": 2.3, "centre_eV": -3.83, "lower_mark_eV": -8.3, "upper_mark_eV": -0.7}}, "states_at_the_fermi_level_per_eV_per_atom": 0.25, "mean_states_per_eV_per_atom_in_ranges_from_the_fermi_level": {"−1.5 to 0 eV": 0.31, "−0.3 to 0 eV": 0.28, "0 to 0.3 eV": 0.21, "0 to 1.5 eV": 0.2}, "shares_at_the_fermi_level_percent": {"Al 3p": 73, "Au 5d": 3, "the rest": 23}, "states_at_the_fermi_level_per_eV_per_atom_of_its_element": {"Au 5d": 0.039, "Zn 3d": 0.01, "Al 3p": 0.27}}, "structure": {"cell": {"a": 4.219, "b": 5.98, "c": 12.677}, "sites": [["Au", "4i", 0, 0, 0.3341], ["Zn", "2a", 0, 0, 0], ["Al", "4h", 0, 0.2534, 0.5], ["Al", "8l", 0, 0.2473, 0.1658]], "relaxed_in": "r²SCAN", "starting_structure": "a guess, made by putting other elements into another crystal's structure, and relaxing or resizing it with learned potentials"}, "ground_state": {"method": "r²SCAN", "program": "our DFT code", "energy_above_hull_meV_per_atom": 0, "magnetic_order": "none"}, "notes_on_the_results": {"notes": ["Within 1.5 eV of the Fermi level the density of states, per eV and atom and averaged over about 0.1 eV, is highest (0.36) at the lower end of that range. Within 1.5 eV of the Fermi level it is lowest (0.16) at +0.60 eV."]}, "run_times": {"this_property": ["Our DFT code, r²SCAN single point with density of states (9 atoms, 9×9×9 k-mesh, 16×16×16 k-mesh for the density of states): 23 s on 16 vCPUs (AMD EPYC)."]}}